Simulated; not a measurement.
{"formula": "Bi2MgO5", "space_group": "Pbca", "property": "point defect", "of": {"defect": "O vacancy", "site": ["O", "8c", 0.0262, 0.6797, 0.6889]}, "method": {"name": "DD-RSH-CAM supercell at one k-point, with the atoms held where r²SCAN left them after a search in PBEsol, and corrected for its size", "program": "VASP 6.6.1, with our DFT code for the band gap and the permittivities, and pydefect 0.10.1 for the correction", "known_error": "Seven anion vacancies' levels were 0.2 eV from measured ones on average."}, "notes": ["VASP then ran DD-RSH-CAM on three of the defect's structures and on the perfect cell, with the atoms held. Those are the states that were stable in r²SCAN or might become so, and the hybrid hasn't tested any other charge. The valence-band top is the perfect cell's highest level, moved by r²SCAN's step from its k-point to the true top, and the gap of 2.4 eV is DD-RSH-CAM's by our DFT code. These values leave out spin–orbit coupling, which hardly changes the ground state's gap. DD-RSH-CAM's share of exact exchange falls from 100% at short range to 19% at long range, which is the inverse of the crystal's electronic permittivity, and is half way between at 0.4 Å."], "caution": "Some of these results are doubtful; see the notes after them.", "values": {"host_band_gap_eV": 2.39, "stable_charges": [2, 1, 0], "further_charges_may_be_stable": true, "transition_levels": [{"charges": "+2/+1", "above_valence_band_eV": 1.39, "below_conduction_band_eV": 1.0}, {"charges": "+1/0", "above_valence_band_eV": 1.48, "below_conduction_band_eV": 0.91}]}, "structure": {"cell": {"a": 5.506, "b": 16.031, "c": 10.122}, "sites": [["Bi", "8c", 0.1134, 0.2478, 0.137], ["Bi", "8c", 0.1042, 0.0648, 0.8834], ["Mg", "8c", -0.053, 0.5987, 0.1438], ["O", "8c", 0.0262, 0.6797, 0.6889], ["O", "8c", 0.1049, 0.5119, 0.7694], ["O", "8c", 0.1806, 0.6353, 0.0058], ["O", "8c", 0.1871, 0.5512, 0.4811], ["O", "8c", 0.3197, 0.1699, 0.2714]], "relaxed_in": "r²SCAN", "starting_structure": "a calculated one from the Materials Project"}, "ground_state": {"method": "r²SCAN", "program": "our DFT code", "energy_above_hull_meV_per_atom": 34, "magnetic_order": "none"}, "notes_on_the_results": {"notes": ["Charges from +2 to −2 were calculated, in a supercell of 128 atoms whose images lie 11.0 Å apart. There, at one mean-value k-point, away from Γ, VASP relaxed 16 defect structures with PBEsol, and then, with r²SCAN, the best at each charge that the defect held. A relaxation stops, often at its first step in the second functional, once it is predicted to gain under 4 meV more in the first or 8 meV in the second, and that gain is counted. One that runs out of steps may have up to 50 meV left. The size correction (after Kumagai and Oba) uses a static permittivity of 16 to 22 by axis. Of three sites it is on the one that is lowest at a charge of 0, by 0.10 and 0.86 eV in PBEsol. Its other charges were started only there, and on another site its levels may differ. Of the five sites that O has, only three were calculated.", "As the Fermi level rises through the gap, the defect's charge seems to go from +2 to +1, then 0. (+2/+1) lies 1.39 eV above the valence-band top and 1.00 eV below the conduction-band bottom. (+1/0) lies 1.48 eV above the valence-band top and 0.91 eV below the conduction-band bottom. No negative state was found to be stable in the gap.", "Counting from the valence-band top, the study from r²SCAN's energies, in HSE06's gap of 1.7 eV, has (+2/+1) at 0.93 eV; (+1/0) at 1.01 eV. That puts (+2/+1) 0.73 eV and (+1/0) 0.65 eV below HSE06's conduction-band bottom.", "At a charge of 0, its 3 nearest Bi (at first 2.11 to 2.36 Å away) move by up to 0.3 Å outwards and 0.2 Å inwards. At a charge of +1, with one unpaired electron and 61% of the atoms' spin on two O, its 3 nearest Bi (at first 2.11 to 2.36 Å away) move by up to 0.3 Å outwards. At a charge of +2, its 3 nearest Bi (at first 2.11 to 2.36 Å away) move by 0.1 to 0.3 Å outwards.", "At a charge of 0, DD-RSH-CAM leaves a force of 0.8 eV/Å, net of any in the perfect cell, on an atom, so that state might gain up to some tenths of an eV by relaxing.", "The study in r²SCAN has these doubts, which the hybrid hasn't tested. A separate search, for the crystal's doping limits, found this defect lower, with a formation energy at the valence-band top of −2.21 eV at a charge of +4 and −0.93 eV at +2, though perhaps on another site. So a stable charge or a level may be missing or wrong here.", "The charge +1 is stable by only 0.05 eV, which is within this method's error, so it may not be stable at all. In our tests on nine oxides of Zn, Cd or main-group metals, DD-RSH-CAM's gap was always wider than the measured one, by 0.7 eV on average. So this gap may be too wide, and levels may lie nearer one edge or both than is given.", "The remaining notes are on the crystal's structure and ground state.", "The crystal's relaxation moved far from the starting structure.", "At its size, the gap in r²SCAN is typically 20 to 40% too narrow, by our tests, and can be under half the real one."]}, "run_times": {"this_property": ["Our DFT code, r²SCAN DFPT permittivity and Born charges with their ground state (64 atoms, 30 k-points, further k-points of its own for the field's response): 3.1 min on 16 vCPUs (AMD EPYC).", "Our DFT code, RPA@r²SCAN dielectric matrix at one q-point with its ground state (64 atoms, 2 k-points, 3,727 empty bands, 100 eV screening cutoff): 5.5 min on 16 vCPUs (AMD EPYC).", "Our DFT code, DD-RSH-CAM single point (64 atoms, 8 k-points): 2.8 min on 32 vCPUs (AMD EPYC).", "Our DFT code, DD-RSH-CAM's screened stand-in single point with band energies (64 atoms, 8 k-points, bands at 1 k-point): 6.0 min on 32 vCPUs (AMD EPYC).", "Our DFT code, r²SCAN single point (64 atoms, 12 k-points): 30 s on 4 vCPUs (Intel Xeon Platinum 8488C).", "Our DFT code, HSE06 single point with band energies (64 atoms, 8 k-points, bands at 1 k-point): 5.0 min on 32 vCPUs (AMD EPYC).", "Our DFT code, r²SCAN single point with band energies (64 atoms, 30 k-points, bands at 4 k-points): 49 s on 4 vCPUs (Intel Xeon 6975P-C).", "Our DFT code, r²SCAN DFPT Γ-point phonons, permittivity and Born charges with their ground state (64 atoms, 30 k-points, further k-points of its own for the field's response): 24 min on 16 vCPUs (AMD EPYC).", "pydefect, finite-size charge corrections, 15 runs: 2 to 4 s each on 4 vCPUs, summing to 41 s.", "Its runs, timed or not, include those on the perfect crystal, and the semilocal search for the defect's structures."]}}